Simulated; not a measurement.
{"material": "amorphous SiO₂/largely crystalline HfO₂ with an oxide layer of 50% La and 50% Ta", "family": "dipole layers between amorphous silica and largely crystalline hafnia", "design": {"dopant": "La", "codopant": "Ta", "share": 50}, "added_cations_1e14_per_cm2": {"La": 3.63, "Ta": 3.63}, "method": "Learned potentials made this structure. NEP89 quenched the two films, and PET-MAD relaxed them, and then, with every mass set to 25 u, melted the middle of the stack at 5000 K, held it at 3200 K for 4.5 ps, cooled it to 1400 K in 9 ps and then to 100 K, and relaxed it. r²SCAN at 500 eV (PAW, Γ point, dipole correction) then relaxed it for up to 12 steps, towards 0.12 eV/Å. Atoms tagged 0 stayed where the potentials put them, and those tagged 2 moved as one body. The undoped stacks' and crystalline oxides' values were calculated beforehand in the DFT code, with the same PAW files. A threshold shift is the vacuum step of a blank, which is the same stack with a layer of HfO₂, less this stack's.", "check_against_measurements": "This method missed its check: for six elements, differences between mean shifts were 0.32 V off, where 0.25 was allowed and predicting no change gives 0.44. That supports a large change's direction, and not its size. The other quantities are unchecked.", "limits": "There is no silicon channel, gate metal or fixed charge, and the layer was put at the interface by hand. The potentials have no explicit long-range electrostatics. PET-MAD's energies favour large dipoles more than r²SCAN's do, so it probably exaggerates differences between layers. The slab's free faces can set its gap. The melt's height is fixed by an assumed volume for each oxide, which the added thickness mostly repeats.", "note": "This is one small glass. Its step scatters from glass to glass by 0.6 to 1.2 V, depending on the layer, so only the mean of many is a prediction. A state's shares are as the DFT code divides it among the atoms, and another division would give other shares.", "zero_of_the_shifts": "The blank only adds HfO₂ to HfO₂, which should shift nothing, yet its vacuum step lies 0.26 ± 0.05 V from that of the stack with no layer, for an unknown cause. So the zero of these shifts is unsure by about that much, and those from the blank were mostly more negative than the measured ones.", "threshold_shift_of_all_cells_V": {"mean": -0.384, "standard_error": 0.066, "cells": 128, "mean_from_the_stack_with_no_layer": -0.119}, "r2SCAN": {"vacuum_step_hafnia_less_silica_eV": -1.877, "slab_gap_eV": 4.02, "highest_filled_state_shares": {"Si": 0.0, "O": 0.95, "Hf": 0.03, "Ta": 0.0, "La": 0.02}, "lowest_empty_state_shares": {"Si": 0.0, "O": 0.36, "Hf": 0.21, "Ta": 0.4, "La": 0.03}, "threshold_shift_V": 0.333, "largest_force_left_eV_per_angstrom": 0.112, "dopants": {"La": {"effective_coordination_number": 5.37, "oxygen_bond_angstrom": 2.422, "share_of_its_oxygens_on_Si": 0.22, "share_of_its_oxygens_on_Hf": 0.67}, "Ta": {"effective_coordination_number": 5.15, "oxygen_bond_angstrom": 1.944, "share_of_its_oxygens_on_Si": 0.15, "share_of_its_oxygens_on_Hf": 0.7}}, "Si_O_Si_bridges": 45, "oxygens_on_one_Si": 6, "O_O_bonds": 0}, "structure_from_the_learned_potentials": {"cell_angstrom": [10.5, 10.5, 30.0], "elements": "Si O Si Si Si O O O O Si O O Si O O O O O Si O O Si O O Si Si O Si O Si O O O O Si O O Si O Si O O O Si Si O Si Si Si O Si O O O Si O O O O O O O O Si O O O O O Si O O Hf O Hf O O O O O O Hf O O O Hf Hf O Hf O O Hf Hf Hf O O Hf O Hf O O Hf Hf Hf O Hf O O O Hf O O Hf Hf Hf O O O O O O Hf O O Hf O O O O O O O O O O Hf O O Hf Hf O O O O O Ta La O O O O O La O La La O Ta O Ta O O O Ta O O O O", "tags": "000010011100010000011100110110011101101110000110110000111001101111001000221212122212212122222111211121122122221122122121122111222221111112111111111111111111111111111111", "positions_angstrom": [[8.664, 9.329, 6.482], [10.185, 8.838, 6.421], [7.684, 6.596, 6.335], [7.259, 2.282, 8.761], [8.79, 8.998, 11.343], [2.057, 10.131, 6.403], [5.978, 1.662, 7.967], [2.613, 5.412, 11.321], [4.198, 7.094, 12.485], [2.756, 2.361, 9.353], [9.453, 3.037, 5.488], [3.985, 9.291, 7.878], [4.941, 5.082, 6.508], [2.08, 1.917, 10.758], [10.035, 4.465, 7.737], [1.264, 8.725, 8.466], [8.048, 9.364, 8.002], [1.68, 3.224, 8.534], [7.469, 8.053, 8.801], [5.588, 7.459, 18.652], [3.63, 7.349, 9.853], [2.147, 0.584, 11.674], [6.226, 5.941, 5.992], [8.746, 0.332, 5.871], [5.236, 4.351, 9.432], [3.934, 6.335, 11.108], [8.416, 2.32, 7.645], [7.539, 1.289, 11.609], [4.116, 3.191, 9.614], [5.539, 1.998, 6.421], [4.389, 0.881, 6.151], [0.982, 7.38, 10.732], [10.004, 9.433, 10.374], [7.836, 1.475, 10.025], [3.386, 0.126, 7.192], [3.607, 0.438, 12.316], [0.364, 4.915, 10.139], [2.026, 5.938, 6.355], [8.276, 10.38, 12.028], [4.996, 10.249, 11.885], [6.724, 3.719, 9.317], [6.88, 1.986, 5.498], [7.811, 8.13, 5.733], [4.512, 8.522, 9.179], [0.859, 4.606, 8.651], [7.838, 2.65, 12.424], [7.886, 3.772, 13.624], [1.22, 8.806, 6.845], [1.074, 5.865, 11.225], [5.157, 5.353, 10.7], [9.922, 4.499, 6.108], [8.8, 5.603, 5.713], [1.813, 5.718, 7.956], [5.887, 7.891, 8.66], [9.429, 6.421, 13.154], [0.285, 5.736, 12.616], [5.414, 9.294, 13.143], [4.932, 5.23, 8.111], [3.539, 5.602, 5.89], [2.008, 9.796, 10.713], [1.161, 0.62, 12.949], [0.9, 5.006, 5.592], [4.889, 9.532, 10.43], [0.949, 8.814, 10.03], [7.751, 8.216, 10.37], [9.129, 7.864, 12.448], [4.967, 3.49, 6.197], [1.839, 7.519, 6.102], [9.524, 6.76, 14.721], [8.409, 1.913, 6.074], [7.998, 6.759, 7.949], [3.024, 1.074, 8.436], [6.328, 5.247, 22.986], [7.439, 3.497, 22.696], [7.136, 1.612, 18.836], [10.161, 10.495, 22.498], [8.822, 8.744, 20.434], [7.77, 1.748, 24.51], [0.894, 3.298, 18.732], [4.961, 1.745, 24.462], [10.16, 3.49, 22.494], [3.663, 10.494, 24.085], [2.559, 8.77, 14.252], [2.191, 10.494, 22.693], [7.441, 10.499, 22.696], [7.381, 8.682, 18.795], [1.076, 1.744, 22.975], [6.08, 5.334, 20.822], [1.078, 8.744, 22.978], [2.519, 8.745, 24.508], [2.518, 1.747, 24.501], [8.916, 3.494, 24.083], [1.078, 5.243, 22.976], [9.906, 3.31, 20.296], [8.675, 1.725, 20.548], [2.993, 9.358, 17.707], [6.328, 8.749, 22.984], [8.488, 5.279, 16.869], [9.739, 6.872, 20.401], [8.783, 4.956, 20.332], [4.912, 10.497, 22.502], [4.7, 6.906, 20.387], [1.845, 5.419, 18.777], [8.915, 10.497, 24.085], [7.772, 5.246, 24.512], [4.835, 10.262, 20.494], [10.213, 1.745, 24.454], [4.962, 5.246, 24.461], [2.19, 6.994, 22.694], [6.325, 1.748, 22.985], [6.552, 4.017, 14.546], [0.761, 1.704, 20.821], [3.664, 6.994, 24.086], [3.661, 3.494, 24.085], [9.833, 0.003, 20.337], [10.158, 6.993, 22.494], [4.962, 8.744, 24.458], [3.529, 8.553, 20.696], [2.519, 5.244, 24.507], [3.198, 2.638, 20.152], [5.896, 1.629, 20.656], [8.918, 6.995, 24.086], [7.772, 8.751, 24.512], [8.385, 0.022, 18.699], [4.855, 3.668, 20.424], [3.58, 5.212, 20.252], [4.91, 6.995, 22.501], [10.214, 5.243, 24.451], [4.91, 3.495, 22.503], [2.191, 3.496, 22.69], [10.214, 8.74, 24.454], [3.269, 1.639, 17.651], [0.866, 8.941, 20.913], [6.109, 8.698, 20.866], [5.763, 10.216, 18.705], [4.5, 10.495, 16.903], [0.779, 5.304, 20.646], [7.44, 6.998, 22.701], [7.546, 4.972, 18.557], [4.364, 6.761, 17.14], [6.0, 3.494, 18.763], [8.19, 6.844, 19.067], [5.963, 5.508, 17.104], [3.039, 7.115, 18.773], [5.972, 1.017, 11.795], [2.05, 1.678, 19.071], [10.275, 7.903, 16.593], [0.8, 5.651, 17.126], [2.956, 0.161, 19.949], [7.988, 8.282, 16.913], [9.156, 3.433, 14.51], [4.971, 8.663, 15.985], [10.255, 3.704, 16.375], [3.411, 4.949, 17.45], [7.212, 6.401, 15.35], [4.92, 3.416, 16.33], [1.294, 2.103, 15.47], [2.109, 8.871, 19.358], [0.781, 0.004, 18.825], [1.724, 0.469, 14.803], [0.592, 9.892, 15.751], [8.586, 3.115, 18.432], [3.609, 0.588, 15.242], [4.21, 8.117, 14.132], [6.033, 1.492, 16.993], [0.597, 7.464, 18.942], [4.414, 6.43, 15.104], [8.156, 5.369, 13.032]]}, "structure_after_r2SCAN": {"cell_angstrom": [10.5, 10.5, 30.0], "elements": "Si O Si Si Si O O O O Si O O Si O O O O O Si O O Si O O Si Si O Si O Si O O O O Si O O Si O Si O O O Si Si O Si Si Si O Si O O O Si O O O O O O O O Si O O O O O Si O O Hf O Hf O O O O O O Hf O O O Hf Hf O Hf O O Hf Hf Hf O O Hf O Hf O O Hf Hf Hf O Hf O O O Hf O O Hf Hf Hf O O O O O O Hf O O Hf O O O O O O O O O O Hf O O Hf Hf O O O O O Ta La O O O O O La O La La O Ta O Ta O O O Ta O O O O", "tags": "000010011100010000011100110110011101101110000110110000111001101111001000221212122212212122222111211121122122221122122121122111222221111112111111111111111111111111111111", "positions_angstrom": [[8.664, 9.329, 6.482], [10.185, 8.838, 6.421], [7.684, 6.596, 6.335], [7.259, 2.282, 8.761], [8.813, 8.995, 11.328], [2.057, 10.131, 6.403], [5.978, 1.662, 7.967], [2.649, 5.395, 11.295], [4.261, 7.059, 12.466], [2.756, 2.359, 9.354], [9.453, 3.037, 5.488], [3.985, 9.291, 7.878], [4.941, 5.082, 6.508], [2.102, 1.907, 10.77], [10.035, 4.465, 7.737], [1.264, 8.725, 8.466], [8.048, 9.364, 8.002], [1.68, 3.224, 8.534], [7.469, 8.053, 8.801], [5.764, 7.425, 18.628], [3.642, 7.344, 9.853], [2.177, 0.572, 11.681], [6.226, 5.941, 5.992], [8.746, 0.332, 5.871], [5.244, 4.341, 9.422], [3.969, 6.318, 11.088], [8.416, 2.32, 7.645], [7.575, 1.276, 11.592], [4.122, 3.185, 9.606], [5.539, 1.998, 6.421], [4.389, 0.881, 6.151], [1.017, 7.377, 10.719], [10.025, 9.431, 10.364], [7.849, 1.457, 10.006], [3.386, 0.126, 7.192], [3.643, 0.44, 12.324], [0.37, 4.921, 10.138], [2.026, 5.938, 6.355], [8.306, 10.371, 12.028], [5.028, 10.254, 11.868], [6.735, 3.716, 9.313], [6.88, 1.986, 5.498], [7.811, 8.13, 5.733], [4.512, 8.522, 9.179], [0.859, 4.606, 8.651], [7.902, 2.635, 12.396], [8.006, 3.758, 13.58], [1.22, 8.806, 6.845], [1.117, 5.863, 11.204], [5.192, 5.339, 10.693], [9.922, 4.499, 6.108], [8.8, 5.603, 5.713], [1.813, 5.718, 7.956], [5.887, 7.891, 8.66], [9.493, 6.418, 13.116], [0.357, 5.741, 12.609], [5.479, 9.28, 13.1], [4.932, 5.23, 8.111], [3.539, 5.602, 5.89], [2.038, 9.787, 10.718], [1.204, 0.559, 12.97], [0.9, 5.006, 5.592], [4.894, 9.548, 10.414], [0.972, 8.816, 10.03], [7.758, 8.224, 10.367], [9.168, 7.849, 12.415], [4.967, 3.49, 6.197], [1.839, 7.519, 6.102], [9.593, 6.758, 14.677], [8.409, 1.913, 6.074], [7.998, 6.759, 7.949], [3.024, 1.074, 8.436], [6.523, 5.182, 22.943], [7.635, 3.432, 22.653], [7.319, 1.55, 18.789], [10.356, 10.43, 22.455], [9.016, 8.683, 20.406], [7.966, 1.683, 24.467], [1.105, 3.226, 18.69], [5.157, 1.679, 24.419], [10.355, 3.425, 22.451], [3.859, 10.429, 24.042], [2.67, 8.714, 14.239], [2.387, 10.428, 22.65], [7.637, 10.434, 22.653], [7.557, 8.627, 18.782], [1.272, 1.679, 22.932], [6.28, 5.276, 20.774], [1.273, 8.679, 22.935], [2.715, 8.68, 24.464], [2.714, 1.682, 24.458], [9.111, 3.429, 24.04], [1.273, 5.178, 22.933], [10.103, 3.246, 20.258], [8.873, 1.669, 20.511], [3.251, 9.309, 17.71], [6.524, 8.683, 22.941], [8.664, 5.252, 16.826], [9.943, 6.817, 20.365], [8.99, 4.895, 20.289], [5.107, 10.432, 22.459], [4.889, 6.838, 20.354], [2.032, 5.325, 18.729], [9.11, 10.432, 24.042], [7.968, 5.18, 24.469], [5.021, 10.208, 20.451], [10.409, 1.68, 24.411], [5.158, 5.181, 24.418], [2.386, 6.929, 22.651], [6.521, 1.682, 22.942], [6.687, 3.976, 14.523], [0.961, 1.637, 20.776], [3.86, 6.928, 24.043], [3.857, 3.429, 24.042], [10.03, -0.059, 20.29], [10.354, 6.928, 22.451], [5.157, 8.679, 24.414], [3.721, 8.486, 20.654], [2.714, 5.179, 24.464], [3.396, 2.586, 20.116], [6.094, 1.566, 20.625], [9.113, 6.93, 24.043], [7.967, 8.686, 24.468], [8.582, -0.036, 18.669], [5.053, 3.599, 20.383], [3.785, 5.144, 20.199], [5.106, 6.93, 22.458], [10.409, 5.177, 24.408], [5.106, 3.43, 22.459], [2.386, 3.431, 22.646], [10.409, 8.675, 24.411], [3.506, 1.579, 17.637], [1.055, 8.867, 20.874], [6.294, 8.642, 20.826], [5.963, 10.186, 18.67], [4.719, 10.442, 16.842], [0.981, 5.236, 20.62], [7.635, 6.933, 22.658], [7.741, 4.92, 18.516], [4.541, 6.716, 17.117], [6.203, 3.422, 18.723], [8.414, 6.795, 19.011], [6.132, 5.466, 17.1], [3.214, 7.042, 18.733], [6.006, 1.021, 11.786], [2.258, 1.606, 19.03], [10.366, 7.743, 16.615], [0.967, 5.536, 17.094], [3.136, 0.103, 19.949], [8.081, 8.229, 16.889], [9.303, 3.434, 14.432], [5.152, 8.604, 15.932], [10.373, 3.586, 16.346], [3.602, 4.891, 17.406], [7.312, 6.373, 15.314], [5.078, 3.366, 16.278], [1.389, 1.921, 15.53], [2.309, 8.801, 19.318], [0.986, -0.07, 18.783], [1.841, 0.313, 14.797], [0.737, 9.72, 15.758], [8.782, 3.061, 18.386], [3.734, 0.505, 15.233], [4.328, 8.075, 14.104], [6.243, 1.444, 16.923], [0.801, 7.394, 18.907], [4.575, 6.38, 15.078], [8.233, 5.353, 12.981]]}, "run_times": ["melt and quench of 2 cells with the learned potential PET-MAD, 64 runs (168 atoms): 2,310 to 6,753 s each on 4 vCPUs (AMD EPYC, Intel Xeon).", "r²SCAN relaxation, 128 runs (168 atoms): 128 to 709 s each on 16 vCPUs (AMD EPYC, Intel Xeon).", "HSE06 single point, 4 runs (168 atoms): 451 to 754 s each on 16 vCPUs (AMD EPYC)."]}